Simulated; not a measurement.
{"formula": "SrCa2Au", "space_group": "Cmcm", "property": "magnetic moments under pressure", "method": {"name": "r²SCAN, from cells of slightly less and more volume with the shape and atoms relaxed, at 0 K", "program": "dft", "known_error": "In our tests of r²SCAN on three strongly magnetic metals, the net moment's fall with pressure was within 12% of the measured one in two of them, but three times too small in YFe₂, and in 29 crystals whose d ln m/d ln V was 1 or more, another meta-GGA found no magnetic order in half, and typically differed by a factor of two in the rest."}, "notes": ["The values leave out spin–orbit coupling."], "caution": "Some of these results are doubtful; see the notes after them.", "structure": {"cell": {"a": 4.312, "b": 13.608, "c": 9.677}, "sites": [["Sr", "4c", 0, 0.0701, 0.25], ["Ca", "8f", 0, 0.3468, 0.0658], ["Au", "4c", 0, 0.7487, 0.25]], "relaxed_in": "r²SCAN", "starting_structure": "a calculated one from the Alexandria database"}, "values": {"log_moment_slope_with_log_volume": -2.34, "hydrostatic_bulk_modulus_GPa": 22.3}, "ground_state": {"method": "r²SCAN", "program": "dft", "energy_above_hull_meV_per_atom": 21, "magnetic_order": "ferromagnetic", "kind_of_order_is_decided_in_this_method": false}, "notes_on_the_results": {"notes": ["With 2% less and more volume (steps of 0.02 in ln V), and the shape and atoms relaxed, in the same magnetic order, the pressure changes by +0.46 and −0.43 GPa, which is a bulk modulus of 22.3 GPa. Each 1% of volume changes a by 0.01%, b by 0.58% and c by 0.41%.", "The integral of the spin density's size, which is 0.15 μB per atom, changes by +5.01% when squeezed and by −4.37% when stretched, so d ln m/d ln V is −2.34. The net moment changes by +0.029 and −0.025 μB per formula unit.", "Its elastic constants didn't settle whether the structure is mechanically stable, and these results are for it with its symmetry kept.", "The remaining notes are on the crystal's structure and ground state.", "The magnetic order is undecided, since the lowest states are too close to rank with confidence. DFT often gives a metal weak moments that the real one lacks, so this one's may not be real."]}, "run_times": {"this_property": ["r²SCAN relaxation in a fixed cell, 8 runs (8 atoms, 324 k-points, spin-polarised): from 55 s (1 step) to 2.3 min (3 steps) on 16 vCPUs (Intel Xeon), summing to 12 min."]}}